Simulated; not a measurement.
{"formula": "Pd5SnAs", "space_group": "P4/mmm", "property": "Mössbauer parameters", "of": {"nucleus": "119Sn"}, "method": {"name": "r²SCAN", "program": "our DFT code", "known_error": "In our tests its isomer shifts missed 27 measured ones by 0.12 mm/s on average, and its splittings were typically a quarter off, and too large for tin(II)."}, "notes": ["The parameters are for atoms at rest. Velocities are for the γ ray of 23.87 keV. The splitting has the sign of eQVzz, for the excited level's tabulated quadrupole moment Q of −132 mb (Stone, IAEA, INDC(NDS)-0833, 2021).", "The isomer shift is against CaSnO₃ or SnO₂, from the density at the nucleus by a straight line that is fitted to the measured shifts of 27 sites. How well it ranks similar crystals hasn't been tested.", "Spin–orbit coupling is left out, which can move the gradients at and beside Sn. In our tests it moved some heavy elements' by next to nothing, and Bi's in Bi₂Se₃ by over half."], "structure": {"cell": {"a": 4.026, "c": 7.019}, "sites": [["Pd", "1a", 0, 0, 0], ["Pd", "4i", 0, 0.5, 0.2872], ["Sn", "1c", 0.5, 0.5, 0], ["As", "1b", 0, 0, 0.5]], "relaxed_in": "r²SCAN", "starting_structure": "a calculated one, made by putting other elements into a structure from the Materials Project or the Crystallography Open Database and relaxing it with the learned potential PET-OMat"}, "values": {"sites": {"Sn": {"isomer_shift_mm_per_s": 1.56, "quadrupole_splitting_mm_per_s": -0.04, "Vzz_1e21_V_per_m2": 0.46, "asymmetry": 0, "Vzz_axis": "along c"}}}, "ground_state": {"method": "r²SCAN", "program": "our DFT code", "energy_above_hull_meV_per_atom": 0, "magnetic_order": "none"}, "repeats": [{"of": "a Mössbauer calculation", "report": ["Mössbauer parameters of ¹¹⁹Sn, by VASP in r²SCAN, for the crystal at rest and without moments. Every atom is held where it was in our DFT code's calculation of the quadrupole splitting.", "Sn: quadrupole splitting −0.05 mm/s, from Vzz = +0.55 along c and η = 0.", "Vzz is in 10²¹ V/m², and the splitting is for Q = −132 mb.", "Spin–orbit coupling is left out, which can move the gradients at and beside Sn.", "By ABINIT in r²SCAN, with every atom held where it was in our DFT code's calculation, the isomer shift of ¹¹⁹Sn is +1.58 mm/s at Sn. ABINIT freezes the core electrons, so it has a straight-line calibration of its own, which misses 27 measured sites by 0.12 mm/s on average.", "ABINIT's shift is for our DFT code's structure, and comes from a line of its own, fitted to nearly the same measured crystals. The number of sites follows from the structure, which the repeat holds, so it isn't checked."]}], "notes_on_the_results": {"notes": ["By Löwdin's projections, Sn's valence shell holds 1.39 s and 2.64 p electrons, of which the p orbital along the axis of Vzz holds 0.90 electrons, and the two across it 0.87 each on average. These counts move charge from anions to cations, so they compare only between sites with like neighbours, and to about 0.03 electron. In our tests an imbalance of under 0.2 electron followed the gradient poorly. In a few test crystals an s electron was worth about +3.6 mm/s of shift, and a p electron −0.4."]}, "run_times": {"this_property": ["Our DFT code, r²SCAN single point with electric field gradients (7 atoms, 3,468 k-points): 15 s on 16 vCPUs (AMD EPYC).", "Our DFT code, r²SCAN single point with electric field gradients (7 atoms, 1,536 k-points): 24 s on 4 vCPUs (AMD EPYC).", "Our DFT code, r²SCAN single point (7 atoms, 720 k-points): 21 s on 4 vCPUs (AMD EPYC).", "Together these used 7.0 vCPU-minutes."]}}